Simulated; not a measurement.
{"formula": "FrMnBr3", "space_group": "P6_3/mmc", "property": "band gap", "method": {"name": "HSE06, without phonons or spin–orbit coupling, but for the values that name the coupling", "program": "dft"}, "notes": ["HSE06's band edges were sought on its k-mesh, at points where the ground state's bands lie at or near their edges, and where its own levels pointed to a narrower gap. So a place that symmetry doesn't fix is usually taken from those bands, and is only rough.", "Excitations within a partly filled d shell can absorb light far below this gap.", "That is with the moments along c, and is only an estimate, since a magnet's band edges may be other states in the two methods.", "Coordinates of k are in the reciprocal axes of the conventional cell.", "The remaining notes are on the crystal's structure and ground state.", "Nearly all the compounds of Fr from which the hull is built are copies of like elements' compounds, so a missing competing phase is likelier than usual.", "r²SCAN+U+rVV10 can choose the wrong magnetic order, or give one to a crystal that really has none."], "structure": {"cell": {"a": 7.649, "c": 6.497}, "sites": [["Fr", "2c", "1/3", "2/3", 0.25], ["Mn", "2a", 0, 0, 0], ["Br", "6h", 0.8378, 0.6756, 0.25]], "relaxed_in": "r²SCAN+U+rVV10 (U = 1.7 eV on Mn)", "starting_structure": "a guess, made by putting other elements into another crystal's structure, with its cell estimated from like compounds, by learned potentials and a fit to DFT's volumes"}, "values": {"band_gap_eV": 4.72, "gap_type": "indirect, but nearly direct", "valence_top_at": "near k = (0.11, 0, 0.24)", "conduction_bottom_at": "Γ", "least_direct_gap_eV": 4.73, "least_direct_gap_at": "Γ", "band_gap_with_spin_orbit_eV": 4.6, "sizes_of_the_largest_moments_within_atomic_spheres_μB": {"Mn": 4.55}}, "ground_state": {"method": "r²SCAN+U+rVV10", "program": "dft", "energy_above_hull_meV_per_atom": 0, "band_gap_eV": 4.09, "band_gap_with_spin_orbit_eV": 3.97, "magnetic_order": "antiferromagnetic"}, "notes_on_the_results": {"notes": ["At their nearest, the two edges' k-points lie 0.25 Å⁻¹ apart.", "The gap with spin–orbit coupling is HSE06's, less the 0.12 eV that the coupling takes from the gap in r²SCAN+U+rVV10 on this structure."], "on_the_method": {"known_error": "We have no test on such salts of divalent manganese, and in our tests on ten ionic halides without moments, to which it gave 4 to 6 eV, HSE06 was 1.1 to 2.6 eV narrower than the measured band gap."}}, "run_times": {"this_property": ["HSE06 single point with band energies (10 atoms, 3×3×3 k-mesh, bands at 5 k-points, spin-polarised): 32 s on 32 vCPUs (Intel Xeon)."]}}